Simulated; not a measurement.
{"material": "amorphous Si₇₁H₂₉ at 2.056 g/cm³", "nominal_atomic_percent": {"H": 29.0, "Si": 71.0}, "how_its_cells_were_made": "Learned potentials (NEPs) cooled 6 melts of about 124 atoms (starting temperature 2100 to 2200 K) at 4.5 to 78 K/ps, at the stated density. Of several coolings of each, the amorphous one of lowest energy was annealed by the learned potential PET-MAD. The amorphous ones were 6 from NEP89. VASP, in r²SCAN+rVV10 without spin, then relaxed each glass's atoms at 0 K. Springs hindered gas molecules from forming while it was hot. The density is an input. So fast a quench leaves far more dangling bonds than a real film has, and the composition may really crystallise or unmix.", "cells": 6, "density": {"method": "It's an input.", "g_per_cm3": 2.06}, "pressure": {"method": "The static pressure at that density, in r²SCAN+rVV10 by our DFT code.", "known_error": "It was within 1.5 GPa of VASP's in 19 films. It depends on the quench, and isn't a prediction of a deposited film's stress.", "gpa": 2.8}, "thermal_conductivity": {"method": "Calculated by the harmonic theory of Allen and Feldman, in r²SCAN+rVV10 without spin, by our plane-wave PAW DFT code. That relaxed each cell's atoms again at its volume, to 0.003 eV/Å, and found its force constants by perturbation theory, at 500 eV and the k-point (¼, ¼, ¼). They were interpolated to 4×4×4 wavevectors, with the long-ranged forces of the Born charges. Those forces are left out in cells 2, 3, 4, 5 and 6, where the filled and empty levels at that k-point, which may be a defect's, lie within 0.5 eV, and the levels there are smeared by 0.05 eV. A mode's diffusivity sums its couplings to the others by the heat flux, and we gave that sum's delta function a Gaussian's standard deviation of 1.1 to 1.2 meV, which is four spacings of the lower half of the modes. The modes have Bose–Einstein statistics, and the structure is frozen at every temperature. Anharmonicity, the long free paths of sound waves, any electrons' heat and a film's interfaces are left out.", "known_error": "It failed its check, and can read far too low. For 17 films of silicon nitride, silicon and carbon at room temperature, it gave a median 0.7 of the measured value, and 0.4 to 1.0 for eight in ten. It told them apart no better than one constant does. Hydrogenated silicon came out at a third of the measured value, and a bulk diamond-like carbon at under a tenth. Three carbon films read 0.8 to 1.5 at room temperature, and 0.4 to 0.9 at 100 K.", "numerical_tests": "In tests on ten networks' cells, more k-points moved the value at 300 K by 1% or less, and the Born charges' forces by up to 3%. Twice the atoms raised silicon's by 11%. VASP's force constants, with our own sum, agreed within about 1% in one cell.", "cautions": ["Some of these results are doubtful; see the notes after them."], "at_300_k_w_per_m_k": 0.549, "its_standard_error_over_the_cells": 0.006, "by_cell_at_300_k_w_per_m_k": {"1": 0.572, "2": 0.551, "3": 0.532, "4": 0.558, "5": 0.537, "6": 0.546}, "thermal_diffusivity_at_300_k_mm2_per_s": 0.322, "by_temperature_w_per_m_k": {"100 K": 0.338, "150 K": 0.432, "200 K": 0.49, "250 K": 0.526, "300 K": 0.549, "400 K": 0.576, "500 K": 0.59, "600 K": 0.598}, "notes_on_the_results": {"cautions": ["In cells 2, 3 and 4, halving or doubling the Gaussian changes the value at 100 K by 10 to 12%."]}}, "minimum_thermal_conductivity": {"method": "Cahill and Pohl's formula, for comparison, with the speeds of sound from Voigt's averages of VASP's r²SCAN+rVV10 elastic constants. For those a learned potential proposed how the ions follow a strain.", "known_error": "For 17 films, the value at 300 K was a median 0.75 of the measured one, and 0.55 to 1.5 for eight in ten. It told them apart no better than one constant does.", "longitudinal_and_transverse_speeds_km_per_s": [6.78, 3.85], "at_300_k_w_per_m_k": 1.1, "at_high_temperature_w_per_m_k": 1.3}, "thermodynamics": {"method": "Our harmonic sums over the same r²SCAN+rVV10 modes of our DFT code, at constant volume.", "known_error": "They weren't checked against measurements. They leave out anharmonicity, expansion, the glass transition and the configurational entropy.", "heat_capacity_j_per_g_k": {"100 K": 0.315, "150 K": 0.491, "200 K": 0.637, "250 K": 0.748, "300 K": 0.829, "400 K": 0.934, "500 K": 0.999, "600 K": 1.04}, "vibrational_entropy_at_300_k_j_per_k_and_mole_of_atoms": 16.5, "zero_point_energy_mev_per_atom": 102.0}, "vibrations": {"method": "Our sums over the same harmonic r²SCAN+rVV10 modes and Allen–Feldman diffusivities of our DFT code, with the cells pooled. A participation ratio is 1 where all atoms share a mode's energy equally.", "known_error": "They weren't checked against measurements. In four cells of various glasses, VASP's wavenumbers agreed within about 5 cm⁻¹ (root mean square). So small a cell describes the lowest band poorly, and overstates a localised mode's participation ratio.", "columns": ["per cent of the modes", "their mean diffusivity in mm²/s", "per cent of the conductivity at 300 K", "their mean participation ratio at Γ", "per cent of the infrared intensity at Γ, by the Born charges of cell 1"], "by_wavenumber_per_cm": {"0 to 100": [5.1, 0.982, 23.0, 0.37, 0.2], "100 to 200": [20.8, 0.472, 43.5, 0.42, 1.6], "200 to 300": [8.0, 0.356, 11.7, 0.31, 1.3], "300 to 400": [10.8, 0.268, 10.6, 0.34, 1.8], "400 to 500": [19.8, 0.129, 8.2, 0.31, 3.3], "500 to 600": [12.5, 0.054, 1.8, 0.15, 13.8], "600 to 700": [8.8, 0.055, 1.1, 0.07, 25.9], "700 to 800": [2.4, 0.018, 0.1, 0.03, 8.7], "800 to 900": [1.3, 0.003, 0.0, 0.03, 12.7], "900 to 1000": [0.8, 0.002, 0.0, 0.02, 3.3], "1300 to 1400": [0.1, 0.0, 0.0, 0.01, 0.0], "1600 to 1700": [0.1, 0.0, 0.0, 0.01, 0.0], "1700 to 1800": [0.1, 0.0, 0.0, 0.01, 0.0], "2000 to 2100": [1.0, 0.0, 0.0, 0.01, 6.2], "2100 to 2200": [6.6, 0.004, 0.0, 0.02, 15.6], "2200 to 2300": [1.6, 0.004, 0.0, 0.02, 5.6]}}, "run_times": ["r²SCAN+rVV10 relaxation, perturbation theory with a field and Allen–Feldman sums in our DFT code (124 atoms): 1,991 s on 16 vCPUs (AMD EPYC).", "r²SCAN+rVV10 relaxation, perturbation theory and Allen–Feldman sums in our DFT code, 5 runs (124 to 125 atoms): 1,662 to 3,270 s each on 16 vCPUs (AMD EPYC)."]}